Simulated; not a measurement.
{"formula": "Ba3PuTi2O9", "space_group": "P-3m1", "property": "magnetic ground state among collinear orders", "method": {"name": "r²SCAN", "program": "dft", "known_error": "On compounds of Ce, Yb and the actinides in our tests, it told rightly whether a magnet has a net moment or is an antiferromagnet in 29 of 41, and gave moments to 30 of 43 that have no magnetic order."}, "notes": ["The moments are spins alone, and a site's is that within a sphere whose radius is about 0.4 of its atom's shortest bond.", "The values with spin–orbit coupling rest on a further run, with no atom moved and the spins started along c. All the others leave it out. A small change in an actinide's spin doesn't show that the coupling matters little.", "A partly filled 5f shell has several states in r²SCAN, and a calculation can end in one that is up to 0.1 eV per atom above the lowest, with another gap and another ranking of the magnetic orders.", "The moments on plutonium are the spins alone, without the orbital moment, which opposes the spin and is usually as large or larger. The real moments on plutonium, and their order, may be quite different, or they may vanish.", "r²SCAN puts the filled 5f levels of plutonium too high and the empty ones too low, so the real gap may be much wider than r²SCAN's, as it was by 1.5 to 2 eV in our tests of three dioxides.", "The nearest spins form triangles, whose three spins can't all be opposed. So a non-collinear order, which this search leaves out, may be lower."], "caution": "Some of these results are doubtful; see the notes after them.", "structure": {"cell": {"a": 5.812, "c": 7.206}, "sites": [["Ba", "1a", 0, 0, 0], ["Ba", "2d", "1/3", "2/3", 0.3178], ["Pu", "1b", 0, 0, 0.5], ["Ti", "2d", "1/3", "2/3", 0.8414], ["O", "3e", 0.5, 0, 0], ["O", "6i", 0.1755, 0.8245, 0.683]], "relaxed_in": "r²SCAN", "starting_structure": "a calculated one from the Alexandria database"}, "values": {"magnetic_order": "antiferromagnetic", "kind_of_order_is_decided_in_this_method": true, "net_moment_μB_per_formula_unit": 0.0, "site_moments_μB": {"Pu": [3.49, -3.49]}, "with_spin_orbit": {"sizes_of_spin_moments_μB": {"Pu": 3.31}}, "without_it_on_the_same_k_points": {"sizes_of_spin_moments_μB": {"Pu": 3.49}}, "list_of_orders": [{"order": "the ground state's order (spins opposed in 2/3 of the Pu–Pu pairs at 5.81 Å and all at 7.21 Å)", "energy_meV_per_magnetic_atom": -1.1}, {"order": "spins opposed in 2/3 of the Pu–Pu pairs at 5.81 Å and none at 7.21 Å", "energy_meV_per_magnetic_atom": -0.6}, {"order": "spins opposed in none of the Pu–Pu pairs at 5.81 Å and all at 7.21 Å", "energy_meV_per_magnetic_atom": 0.0}, {"order": "parallel spins", "energy_meV_per_magnetic_atom": 0}]}, "ground_state": {"method": "r²SCAN", "program": "dft", "energy_above_hull_meV_per_atom": 19}, "notes_on_the_results": {"notes": ["By their coarse meshes of k-points, the list's energies can be several meV off.", "Spins are opposed in 2/3 of the Pu–Pu pairs at 5.81 Å and in all at 7.21 Å. The spins form alternating (011) layers, 4.1 Å apart.", "This is the lowest state found from four collinear starts. The list's distances and energies, per Pu, are from rougher runs with fewer k-points, on the structure relaxed from parallel spins. With the full k-points, and relaxed only where that promised a gain, this state lies 1.0 meV per Pu below parallel spins. Relaxing this order promised next to no gain, so its structure is the one to which the parallel start relaxed."]}}